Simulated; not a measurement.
{"property": "XPS core-level shifts at a defect", "host": "zinc-blende AlAs", "formula": "AlAs", "space_group": "F-43m", "defect": "As on a site of Al", "symbol": "As_Al(+2)", "charge": 2, "series": ["Core-level shifts of the host's atoms around native defects in zinc-blende AlAs"], "method": "Every value is calculated by DFT, and not measured, in the plane-wave PAW program VASP 6.6.1. The cell has 216 sites, on a lattice from r²SCAN in our DFT code, with one mean-value k-point, a cutoff of 320 eV and the PAW files Al_GW and As_GW. The start is the lowest state of this charge in an earlier search of many sites, shapes and spins, in r²SCAN and HSE06. Its relaxation is in the meta-GGA r²SCAN, as a closed shell. That state's bonds, charges and core levels are used to choose at most three atoms, within 5.5 Å of the defect. On that structure, r²SCAN, the screened hybrid HSE06 and the GGA PBEsol give each one's binding energy as the difference of two total energies (ΔSCF), without and with a whole core hole. Its electron leaves the cell, the valence electrons relax, and the atoms and the other core electrons are held. The hole has no spin, and there is no spin–orbit coupling. Such an energy holds a constant of the PAW file, so only its shift is given, from a reference in the same supercell. Our own code aligns each cell with the perfect one by its far atoms' core levels, and takes out the potential of a charged defect's images, as Kumagai and Oba's point charges (Phys. Rev. B 89, 195205) in the crystal's calculated static permittivity. Bader charges are from critic2, with the smooth valence density summed in the whole density's basins, so they can differ from all-electron ones. The warm-ups start from neutral atoms' density, which in a charged cell draws a harmless warning from VASP's mixer (BRMIX).", "definitions": "A positive shift is to a higher binding energy. It's that between two peaks of one sample, with one Fermi level, in the limit of few defects. A defect that moves the Fermi level also moves all the peaks together, which isn't counted. A charged defect's own potential is counted, with no screening by free carriers or by a nearby defect of the other sign. The initial-state part is from the Kohn–Sham core level in the ground state, and the screening part is the rest, which is negative where the electrons screen the hole better than at the reference. The final state is the one that an SCF with a closed shell reached, and there are no satellites, widths or intensities. Few atoms lie beside a dilute defect, so a shift doesn't show that its peak could be seen. A small v is a vacancy.", "lab_check": "This method missed its lab check, whose mark was a mean miss of 25%. On 36 shifts of a host's atom with one or two known bonds changed, r²SCAN's mean miss was 0.63 eV, or 56% of the measured shifts' mean size (59% in HSE06 and 52% in PBEsol). Of the 34 that were measured at 0.3 eV or more, it gave 33 the right sign and 1 almost no shift, but it gave the smaller shift of Si–H in silicon the wrong sign. All are lines of O, C, Si, Ge or As, so no metal's line was checked, and none was measured at a lone defect in a bulk crystal. They are of the same bond at a surface, at an interface or in a film, where its strain, screening and charge differ. Our shift was too large in 13 of the 14 where our defect was charged (mostly O–H), and too small in 15 of the 22 where it was neutral. On 6 shifts between two forms of a guest, mostly in heavily doped or implanted samples, r²SCAN's mean miss was 2.55 eV (89%), with every sign right. Most of that miss is from two shifts in SiO₂ between forms of opposite charge, which it made about 2.5 times too large.", "known_error": "In our tests in r²SCAN, a cell about twice as large moved 35 shifts at 16 charged defects by a mean 0.02 eV (1.5% of their mean size) and at most 0.08, and 12 shifts at 6 neutral ones by a mean 0.04 eV (6%) and at most 0.15, at a deep defect in silicon. A cutoff of 600 eV with harder PAW files for the light elements moved 20 shifts by a mean 0.01 eV (0.7%). Like atoms' core levels in the perfect cells differ by up to 0.04 eV, and mostly by under 0.01, so a shift of under 0.1 eV means little. Searching 47 defects again, with three times the random moves, found a state that was over 0.1 eV lower at 5 of their 154 stable charges (3%), all in oxides.", "notes": ["With one k-point, atoms that should be alike beside a deep defect in silicon can differ in their places and shifts, and the most shifted of them is the one given. This host has shown the same error.", "This PAW file for As freezes the shallow 3d shell that holds the hole, which can put its shifts off, above all beside O or F. ", "In our tests on a few gas molecules, the frozen core of this PAW file for Al put two Al 2p shifts a mean 0.15 eV (12%) off all-electron ΔSCF's in PySCF."], "lines": [{"line": "As 3d", "atom": "As1", "which": "part of the defect itself, on no site of As's own or sharing one", "neighbours_in_r²SCAN": "4 As at 2.48 Å", "Bader_charge_in_r²SCAN_e": 0.08, "against": "the line of As in the perfect crystal", "note": "With the hole the lowest empty level lies only 0.09 eV in r²SCAN above the highest filled one, at this k-point, and the far atoms feel only part of the charge that they do of a hole in the perfect crystal (51% in r²SCAN). So some charge may have fallen towards that hole, or another final state may lie close by, and this shift is less sure.", "shift_eV": {"r²SCAN": 2.89, "HSE06": 2.95}, "no_value": {"PBEsol": "With the core hole, a level was partly filled."}, "agreement_between_methods": "The two methods agree on the sign. They span 0.06 eV, or 2% of their mean size.", "parts_in_r²SCAN_eV": {"initial_state": 3.35, "screening": -0.46}, "alignment_and_images_included_in_r²SCAN_eV": 0.46, "reference_sites_in_r²SCAN": [{"neighbours": "4 Al at 2.46 Å", "Bader_charge_e": -1.99}]}, {"line": "Al 2p", "atom": "Al11", "which": "of the Al at and around the defect, the one with the largest initial-state shift, which is on or near a site of its own, 4.1 Å from the nearest part of the defect", "neighbours_in_r²SCAN": "4 As at 2.44 to 2.52 Å", "Bader_charge_in_r²SCAN_e": 1.98, "against": "the line of Al in the perfect crystal", "shift_eV": {"r²SCAN": 0.64, "HSE06": 0.66, "PBEsol": 0.61}, "agreement_between_methods": "The three methods agree on the sign. They span 0.05 eV, or 8% of their mean size.", "parts_in_r²SCAN_eV": {"initial_state": 0.66, "screening": -0.02}, "alignment_and_images_included_in_r²SCAN_eV": 0.44, "reference_sites_in_r²SCAN": [{"neighbours": "4 As at 2.46 Å", "Bader_charge_e": 1.99}]}], "structure_in_r²SCAN": {"shape": "One As lies on a 4-fold site of Al, with 4 As at 2.48 Å.", "largest_force_eV_per_Å": 0.02, "triplet_above_the_closed_shell_at_this_structure_and_k_point_eV": 0.94, "nearest_and_most_shifted_atoms": {"columns": "atom, x, y and z (Å from the defect's middle), Bader charge (e), and initial-state shift (eV; Al 2p and As 3d) from its own site in the perfect crystal, or for one of the defect's own atoms from its reference", "rows": ["As1 0.000 0.000 0.000 +0.08 +3.35", "As2 1.434 1.427 1.435 -1.26 +1.61", "As3 -1.434 1.433 -1.433 -1.26 +1.60", "As4 -1.428 -1.437 1.436 -1.26 +1.61", "As5 1.436 -1.438 -1.428 -1.26 +1.61", "Al6 0.062 2.865 -2.867 +1.99 +0.65", "Al7 2.869 2.862 -0.058 +1.99 +0.65", "Al8 -2.867 2.865 0.062 +1.99 +0.65", "Al9 -0.059 2.863 2.870 +1.99 +0.65", "Al10 2.869 0.057 -2.864 +1.98 +0.65", "Al11 -2.867 -0.063 -2.866 +1.98 +0.66", "Al12 -2.865 0.057 2.869 +1.98 +0.65", "Al13 -2.865 -2.871 -0.058 +1.98 +0.65", "Al14 -0.059 -2.871 -2.864 +1.98 +0.65", "Al15 2.870 -0.066 2.871 +1.99 +0.65", "Al16 0.065 -2.872 2.871 +1.99 +0.65"]}, "primitive_cell_Å": ["2.8394 -2.8394 0.0000", "-2.8394 0.0000 -2.8393", "2.8394 2.8394 0.0000"], "supercell_matrix": [[-3, -6, -3], [-3, 0, 3], [-3, 0, -3]], "nearest_image_Å": 17}, "run_times": ["r²SCAN relaxation in VASP, with core levels and a triplet's single point (216 atoms): 1,193 s on 16 vCPUs (AMD EPYC).", "r²SCAN relaxation of the perfect cell in VASP, with core levels (216 atoms): 472 s on 16 vCPUs (AMD EPYC).", "r²SCAN single point in VASP, and its Bader charges in critic2, 2 runs (216 atoms): 317 to 340 s each on 16 vCPUs (AMD EPYC).", "r²SCAN single points without a core hole and with each, in VASP, from a semilocal warm-up, 3 runs (216 atoms): 641 to 977 s each on 16 vCPUs (AMD EPYC, Intel Xeon).", "HSE06 single point without a core hole, in VASP, from a semilocal warm-up, 2 runs (216 atoms): 947 to 1,416 s each on 16 vCPUs (AMD EPYC, Intel Xeon).", "HSE06 single point with a core hole, in VASP, from a semilocal warm-up, 4 runs (216 atoms): 1,293 to 2,655 s each on 16 vCPUs (AMD EPYC).", "PBEsol single points without a core hole and with each, in VASP, from a semilocal warm-up, 3 runs (216 atoms): 235 to 544 s each on 16 vCPUs (AMD EPYC).", "PBEsol single point without a core hole, in VASP, from a semilocal warm-up (216 atoms): 310 s on 16 vCPUs (AMD EPYC)."]}